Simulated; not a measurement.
{"formula": "Mo6GaSi", "space_group": "Pm-3", "property": "relaxed structure and formation energy", "method": {"name": "r²SCAN", "program": "dft", "known_error": "On alloys and other crystals with few anions or none in our tests, it missed measured formation enthalpies by 0.05 eV per atom and volumes by 1.5% on average. Its competing phases and elements may have used any of our builds. Put on one zero, their energies agreed within 0.13 meV per atom in nine of ten, but about one magnetic run in fifty ended in another state."}, "notes": ["A learned potential took the relaxation's first steps, and DFT finished it. No distortion of lower symmetry was looked for, except any that an order of spins or orbitals brings, so the crystal may be unstable against one.", "The hull is built from a list of measured and predicted phases of these elements, in the same method. Most of those were relaxed by a learned potential and then loosely by DFT, which in a few left the potential's cell as it was.", "In our tests the cohesive energies of 22 transition metals missed by 0.4 eV per atom on average, and a compound carries its elements' errors in proportion.", "The states at the Fermi level are averaged over about 0.1 eV.", "The formation energy is relative to bcc Mo, α-Ga and diamond Si.", "Our list of phases has no other structure of this formula, so none was compared."], "structure": {"cell": {"a": 4.912}, "sites": [["Mo", "6f", 0.252, 0, 0.5], ["Ga", "1a", 0, 0, 0], ["Si", "1b", 0.5, 0.5, 0.5]], "relaxed_in": "r²SCAN", "before_relaxation": {"source": "a calculated one, made by putting other elements into a structure from the Materials Project or the Crystallography Open Database and relaxing it with the learned potential PET-OMat", "space_group": "Pm-3", "cell": {"a": 4.929}, "sites": [["Mo", "6f", 0.252, 0, 0.5], ["Ga", "1a", 0, 0, 0], ["Si", "1b", 0.5, 0.5, 0.5]]}}, "values": {"formation_energy_eV_per_atom": -0.263, "energy_above_hull_meV_per_atom": 0, "cohesive_energy_eV_per_atom": 5.42, "band_gap_eV": 0.0, "states_at_fermi_level_per_eV_per_atom": 0.48, "unenhanced_sommerfeld_coefficient_mJ_per_K2_per_mol_of_atoms": 1.13, "density_g_per_cm3": 9.44, "volume_Å3_per_atom": 14.81, "magnetic_order": "none", "dimensions_of_bonding": 3, "is_polar": false, "nearest_neighbours_Å": {"Mo–Mo": 2.44, "Mo–Si": 2.74, "Mo–Ga": 2.75}, "neighbours": {"Mo": "10 Mo (1 at 2.44, 1 at 2.48 and 8 at 3.01 Å), 2 Si at 2.74 Å and 2 Ga at 2.75 Å", "Ga": "12 Mo at 2.75 Å [icosahedron]", "Si": "12 Mo at 2.74 Å [icosahedron]"}, "lowest_mixture_of_other_formulas": [{"formula": "Mo3Ga", "space_group": "Pm-3n", "share_of_atoms": 0.5, "formation_energy_eV_per_atom": -0.187, "structure_is_from": "the Materials Project"}, {"formula": "Mo3Si", "space_group": "Pm-3n", "share_of_atoms": 0.5, "formation_energy_eV_per_atom": -0.329, "structure_is_from": "the Materials Project"}], "energy_above_that_mixture_meV_per_atom": -5}, "notes_on_the_results": {"notes": ["The relaxed crystal is itself among the listed phases, one built by analogy with a form of Mo₆AlSi.", "No lower state came from starting with parallel spins."]}, "run_times": {"relaxation_and_ground_state": ["r²SCAN single point, 5 runs (8 atoms): from 5 s (250 k-points, light settings) to 9 s (686 k-points) on 4 vCPUs (AMD EPYC), summing to 36 s.", "r²SCAN relaxation (8 atoms, 432 k-points, 5 steps): 12 s on 4 vCPUs (AMD EPYC).", "r²SCAN single point with band energies (8 atoms, 432 k-points, bands at 121 k-points): 14 s on 4 vCPUs (AMD EPYC).", "Together these used 4.1 vCPU-minutes."]}}